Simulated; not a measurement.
{"formula": "Ba2Rh3", "space_group": "Fdd2", "property": "magnetic ground state among collinear orders", "method": {"name": "r²SCAN", "program": "dft", "known_error": "On metals with no moment on V to Ni or in an f shell in our tests, it told rightly whether a magnet has a net moment or is an antiferromagnet in 4 of 7, gave moments to 7 of 18 that have no magnetic order, and made weak magnets' moments several times too large. Its competing phases and elements may have used any of our builds. Put on one zero, their energies agreed within 0.13 meV per atom in nine of ten, but about one magnetic run in fifty ended in another state."}, "notes": ["The moments are spins alone, and a site's is that within a sphere whose radius is about 0.4 of its atom's shortest bond.", "A label such as Rh1 counts that element's sites, in the structure's order."], "caution": "Some of these results are doubtful; see the notes after them.", "values": {"magnetic_order": "ferromagnetic", "kind_of_order_is_decided_in_this_method": false, "net_moment_μB_per_formula_unit": 0.43, "magnetisation_T": 0.041, "site_moments_μB": {"Rh1": 0.21, "Rh2": 0.13}, "spin_polarisation_at_fermi_level_percent": -20, "list_of_orders": [{"order": "parallel spins", "energy_meV_per_magnetic_atom": 0}, {"order": "no moments", "energy_meV_per_magnetic_atom": 1.0}]}, "structure": {"cell": {"a": 9.835, "b": 16.442, "c": 6.051}, "sites": [["Ba", "16b", 0.084, 0.2048, 0], ["Rh", "8a", 0, 0, 0.2707], ["Rh", "16b", 0.09, 0.1253, 0.4705]], "relaxed_in": "r²SCAN", "starting_structure": "a calculated one from the Alexandria database"}, "ground_state": {"method": "r²SCAN", "program": "dft", "energy_above_hull_meV_per_atom": 37}, "notes_on_the_results": {"notes": ["By their coarse meshes of k-points, the list's energies can be several meV off.", "The polarisation is averaged over about 0.1 eV, and is negative since it favours the minority spin.", "The crystal lies 37 meV per atom above another structure of this formula, one from OQMD in space group Cmce.", "The magnetic order is undecided, since the lowest states are too close to rank with confidence. One of them has no moments, and the values are for another. DFT often gives a metal weak moments that the real one lacks, so this one's may not be real.", "This is the lowest state found from seven collinear starts. The list's distances and energies, per Rh, are from rougher runs with fewer k-points, on the structure relaxed from parallel spins. With the two compared states relaxed and with the full k-points, the best other state lies 0.6 meV per Rh higher."]}}